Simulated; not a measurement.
{"material": "monolayer WSSe (S side down) on Au(100)", "family": "contacts to monolayer semiconductors", "design": {"channel": "S-down-WSSe", "contact": "Au", "face": "(100)"}, "system": "monolayer WSSe (S side down) on Au(100)", "channel": "WSSe (S side down)", "contact": "Au", "contact_structure": "fcc", "contact_face": "(100)", "method": "One unstrained sheet on a slab of the contact, relaxed in r²SCAN+rVV10 by our DFT code, with 0.1 eV of Gaussian smearing, from a structure that the learned potential PET-MAD had chosen and relaxed. The free sheet's HSE06 band edges, with spin–orbit shifts from r²SCAN in VASP, are placed by the electrostatic potential at the sheet's innermost atoms. The values are the cells' weighted mean.", "check_against_measurements": {"summary": "Against published spectra of 18 monolayers on clean conductors (such as those of Bruix et al.), hole barriers were 0.20 eV off (root mean square, and 0.64 at worst), and the change from one channel to another 0.13 eV off, while three monolayer transistors' electron barriers (Xing et al. and Liu et al.) were 0.16 to 0.63 eV under the calculated ones. The change from one contact to another is much less sure: in those spectra it was 0.23 eV off, no better than predicting no change (0.20), and in devices, mostly of thicker flakes that were calculated as one sheet, it was 0.34 eV off against 0.42, a gain that rests on one laboratory's series, with only 5 of 14 large calculated changes measured at half their size or more. One more measured contact gave no result, as its relaxation didn't settle. A later comparison, with one spectrum each of MoSSe, WSSe, PtTe₂, phosphorene, arsenene and PbI₂ (such as that of Sakano et al.), was worse: their hole barriers were 0.38 eV off (0.73 for phosphorene), and a change of channel 0.41 eV, against 0.73 for predicting none. Beyond those, only the dichalcogenides of Mo and W, PtSe₂, InSe and GaSe were compared. The other properties, the metallic compounds and most of the other contacts weren't.", "properties": {"electron barrier": {"bar": "missed, with an error of 0.23 eV in a change of contact in spectra, against 0.20 for predicting no change, though it met the bar in devices and, over all the spectra, for a change of channel", "least_change_taken_as_resolved": "0.45 eV"}, "hole barrier": {"bar": "missed, with an error of 0.23 eV in a change of contact in spectra, against 0.20 for predicting no change, though it met the bar in devices and, over all the spectra, for a change of channel", "least_change_taken_as_resolved": "0.45 eV"}}, "failed": {"a barrier's change between two contacts, against spectra": "an error in a change of 0.23 eV, against a bar of 0.40 and 0.20 for predicting no change, though it beat that against devices"}}, "limits": "This is an ideal, clean and static contact to an undoped sheet, unlike a metal that is evaporated straight onto one. The free sheet's edges are moved rigidly, which leaves out the contact's screening of the gap and the mixing of their states. Barriers read from transistors can be far lower. Only pure Fe, Co and Ni have spin, and no charge density wave is looked for. The sheet can shift one thin slab's work function by up to about 0.3 eV.", "notes": ["its edges are moved with the potential at its middle, so once carriers enter a band that lies on one side, the barriers can be off by about 0.3 eV"], "definitions": "The electron barrier is the sheet's conduction edge less the Fermi level, and the hole barrier the Fermi level less its valence edge. The spacing is between the two facing planes of atoms. The work of separation parts the two without letting either relax.", "free_sheet": {"structure": "Janus 2H", "lattice_A": [3.233, 3.233], "ionisation_energy_eV": 5.964, "electron_affinity_eV": 4.034}, "values": {"electron_barrier_eV": 0.678, "hole_barrier_eV": 1.252, "work_function_of_slab_underside_eV": 5.179, "vacuum_level_change_on_adding_sheet_eV": -1.145, "rigid_work_of_separation_J_per_m2": 0.676, "spacing_between_outer_planes_A": 2.73}, "cells": [{"contact_thickness": "5 planes", "contact_strains": [0.0223, -0.0342], "area_A2": 99.57, "weight": 0.5, "values": {"electron_barrier_eV": 0.674, "hole_barrier_eV": 1.256, "work_function_of_slab_underside_eV": 5.163, "vacuum_level_change_on_adding_sheet_eV": -1.129, "rigid_work_of_separation_J_per_m2": 0.685, "spacing_between_outer_planes_A": 2.725}, "largest_force_eV_per_A": 0.017, "structure_from_learned_potential": {"cell_A": [[-1.616, 8.4, 0.0], [-11.315, -2.8, 0.0], [0.0, 0.0, 28.385]], "symbols": ["W", "S", "Se", "W", "S", "Se", "W", "S", "Se", "W", "S", "Se", "W", "S", "Se", "W", "S", "Se", "W", "S", "Se", "W", "S", "Se", "W", "S", "Se", "W", "S", "Se", "W", "S", "Se", "Au", "Au", "Au", "Au", "Au", "Au", "Au", "Au", "Au", "Au", "Au", "Au", "Au", "Au", "Au", "Au", "Au", "Au", "Au", "Au", "Au", "Au", "Au", "Au", "Au", "Au", "Au", "Au", "Au", "Au", "Au", "Au", "Au", "Au", "Au", "Au", "Au", "Au", "Au", "Au", "Au", "Au", "Au", "Au", "Au", "Au", "Au", "Au", "Au", "Au", "Au", "Au", "Au", "Au", "Au", "Au", "Au", "Au", "Au", "Au"], "positions_A": [[-17.212, 5.733, 19.647], [-17.197, 7.607, 18.119], [-17.207, 7.597, 21.358], [-18.826, 8.53, 19.667], [-18.85, 10.383, 18.124], [-18.826, 10.4, 21.364], [-13.986, 5.747, 19.66], [-13.965, 7.631, 18.13], [-13.987, 7.606, 21.372], [-15.593, 8.546, 19.666], [-15.601, 10.412, 18.128], [-15.61, 10.412, 21.365], [-17.222, 11.34, 19.656], [-17.214, 13.207, 18.107], [-17.219, 13.205, 21.354], [-10.754, 5.736, 19.684], [-10.744, 7.604, 18.141], [-10.744, 7.602, 21.38], [-12.362, 8.542, 19.686], [-12.362, 10.41, 18.153], [-12.372, 10.408, 21.385], [-13.988, 11.347, 19.68], [-13.984, 13.217, 18.133], [-13.996, 13.212, 21.375], [-7.52, 5.724, 19.671], [-7.514, 7.579, 18.119], [-7.502, 7.597, 21.362], [-9.126, 8.526, 19.672], [-9.126, 10.388, 18.141], [-9.12, 10.394, 21.374], [-10.748, 11.331, 19.692], [-10.763, 13.187, 18.146], [-10.748, 13.202, 21.383], [-9.529, 3.527, 15.416], [-6.709, 4.274, 15.439], [-3.862, 4.882, 15.391], [-1.024, 5.541, 15.386], [-9.098, 0.71, 15.416], [-6.279, 1.45, 15.408], [-3.437, 2.055, 15.43], [-0.598, 2.721, 15.452], [-8.466, -2.072, 15.392], [-5.652, -1.326, 15.459], [-2.794, -0.721, 15.52], [0.046, -0.056, 15.424], [-11.248, 4.55, 13.346], [-8.419, 5.25, 13.346], [-5.59, 5.95, 13.346], [-2.762, 6.65, 13.346], [-10.709, 1.75, 13.346], [-7.88, 2.45, 13.346], [-5.052, 3.15, 13.346], [-2.223, 3.85, 13.346], [-10.17, -1.05, 13.346], [-7.342, -0.35, 13.346], [-4.513, 0.35, 13.346], [-1.684, 1.05, 13.346], [0.0, 0.0, 11.226], [-8.487, -2.1, 11.226], [-5.658, -1.4, 11.226], [-2.829, -0.7, 11.226], [-1.078, 5.6, 11.226], [-9.564, 3.5, 11.226], [-6.735, 4.2, 11.226], [-3.906, 4.9, 11.226], [-0.539, 2.8, 11.226], [-9.025, 0.7, 11.226], [-6.197, 1.4, 11.226], [-3.368, 2.1, 11.226], [-1.684, 1.05, 9.097], [-10.17, -1.05, 9.097], [-7.342, -0.35, 9.097], [-4.513, 0.35, 9.097], [-2.762, 6.65, 9.097], [-11.248, 4.55, 9.097], [-8.419, 5.25, 9.097], [-5.59, 5.95, 9.097], [-2.223, 3.85, 9.097], [-10.709, 1.75, 9.097], [-7.88, 2.45, 9.097], [-5.052, 3.15, 9.097], [-3.368, 2.1, 7.0], [-0.539, 2.8, 7.0], [-9.025, 0.7, 7.0], [-6.197, 1.4, 7.0], [-2.829, -0.7, 7.0], [0.0, 0.0, 7.0], [-8.487, -2.1, 7.0], [-5.658, -1.4, 7.0], [-3.906, 4.9, 7.0], [-1.078, 5.6, 7.0], [-9.564, 3.5, 7.0], [-6.735, 4.2, 7.0]]}, "structure_after_dft": {"cell_A": [[-1.616, 8.4, 0.0], [-11.315, -2.8, 0.0], [0.0, 0.0, 28.385]], "symbols": ["W", "S", "Se", "W", "S", "Se", "W", "S", "Se", "W", "S", "Se", "W", "S", "Se", "W", "S", "Se", "W", "S", "Se", "W", "S", "Se", "W", "S", "Se", "W", "S", "Se", "W", "S", "Se", "Au", "Au", "Au", "Au", "Au", "Au", "Au", "Au", "Au", "Au", "Au", "Au", "Au", "Au", "Au", "Au", "Au", "Au", "Au", "Au", "Au", "Au", "Au", "Au", "Au", "Au", "Au", "Au", "Au", "Au", "Au", "Au", "Au", "Au", "Au", "Au", "Au", "Au", "Au", "Au", "Au", "Au", "Au", "Au", "Au", "Au", "Au", "Au", "Au", "Au", "Au", "Au", "Au", "Au", "Au", "Au", "Au", "Au", "Au", "Au"], "positions_A": [[-17.213, 5.736, 19.614], [-17.2, 7.608, 18.086], [-17.208, 7.6, 21.322], [-18.827, 8.531, 19.626], [-18.849, 10.389, 18.09], [-18.829, 10.4, 21.326], [-13.984, 5.747, 19.62], [-13.968, 7.629, 18.092], [-13.983, 7.608, 21.33], [-15.594, 8.544, 19.626], [-15.605, 10.409, 18.092], [-15.605, 10.411, 21.325], [-17.222, 11.338, 19.619], [-17.218, 13.209, 18.078], [-17.218, 13.206, 21.316], [-10.751, 5.738, 19.636], [-10.744, 7.606, 18.1], [-10.743, 7.604, 21.336], [-12.36, 8.542, 19.638], [-12.359, 10.406, 18.107], [-12.37, 10.409, 21.339], [-13.984, 11.344, 19.63], [-13.986, 13.219, 18.094], [-13.992, 13.21, 21.329], [-7.52, 5.728, 19.631], [-7.514, 7.586, 18.086], [-7.507, 7.6, 21.325], [-9.126, 8.531, 19.629], [-9.125, 10.393, 18.098], [-9.122, 10.397, 21.333], [-10.745, 11.331, 19.64], [-10.757, 13.192, 18.104], [-10.75, 13.201, 21.338], [-9.548, 3.527, 15.359], [-6.714, 4.248, 15.376], [-3.871, 4.88, 15.346], [-1.046, 5.56, 15.333], [-9.064, 0.715, 15.355], [-6.249, 1.432, 15.349], [-3.426, 2.066, 15.378], [-0.583, 2.748, 15.387], [-8.469, -2.072, 15.346], [-5.66, -1.349, 15.401], [-2.806, -0.715, 15.417], [0.042, -0.035, 15.37], [-11.248, 4.55, 13.311], [-8.419, 5.25, 13.311], [-5.59, 5.95, 13.311], [-2.762, 6.65, 13.311], [-10.709, 1.75, 13.311], [-7.88, 2.45, 13.311], [-5.052, 3.15, 13.311], [-2.223, 3.85, 13.311], [-10.17, -1.05, 13.311], [-7.342, -0.35, 13.311], [-4.513, 0.35, 13.311], [-1.684, 1.05, 13.311], [0.0, 0.0, 11.238], [-8.487, -2.1, 11.238], [-5.658, -1.4, 11.238], [-2.829, -0.7, 11.238], [-1.078, 5.6, 11.238], [-9.564, 3.5, 11.238], [-6.735, 4.2, 11.238], [-3.906, 4.9, 11.238], [-0.539, 2.8, 11.238], [-9.025, 0.7, 11.238], [-6.197, 1.4, 11.238], [-3.368, 2.1, 11.238], [-1.684, 1.05, 9.165], [-10.17, -1.05, 9.165], [-7.342, -0.35, 9.165], [-4.513, 0.35, 9.165], [-2.762, 6.65, 9.165], [-11.248, 4.55, 9.165], [-8.419, 5.25, 9.165], [-5.59, 5.95, 9.165], [-2.223, 3.85, 9.165], [-10.709, 1.75, 9.165], [-7.88, 2.45, 9.165], [-5.052, 3.15, 9.165], [-3.368, 2.1, 7.116], [-0.539, 2.8, 7.116], [-9.025, 0.7, 7.116], [-6.197, 1.4, 7.116], [-2.829, -0.7, 7.116], [0.0, 0.0, 7.116], [-8.487, -2.1, 7.116], [-5.658, -1.4, 7.116], [-3.906, 4.9, 7.116], [-1.078, 5.6, 7.116], [-9.564, 3.5, 7.116], [-6.735, 4.2, 7.116]]}}, {"contact_thickness": "6 planes", "contact_strains": [0.0223, -0.0342], "area_A2": 99.57, "weight": 0.5, "values": {"electron_barrier_eV": 0.681, "hole_barrier_eV": 1.249, "work_function_of_slab_underside_eV": 5.195, "vacuum_level_change_on_adding_sheet_eV": -1.161, "rigid_work_of_separation_J_per_m2": 0.667, "spacing_between_outer_planes_A": 2.735}, "largest_force_eV_per_A": 0.013, "structure_from_learned_potential": {"cell_A": [[-1.616, 8.4, 0.0], [-11.315, -2.8, 0.0], [0.0, 0.0, 30.508]], "symbols": ["W", "S", "Se", "W", "S", "Se", "W", "S", "Se", "W", "S", "Se", "W", "S", "Se", "W", "S", "Se", "W", "S", "Se", "W", "S", "Se", "W", "S", "Se", "W", "S", "Se", "W", "S", "Se", "Au", "Au", "Au", "Au", "Au", "Au", "Au", "Au", "Au", "Au", "Au", "Au", "Au", "Au", "Au", "Au", "Au", "Au", "Au", "Au", "Au", "Au", "Au", "Au", "Au", "Au", "Au", "Au", "Au", "Au", "Au", "Au", "Au", "Au", "Au", "Au", "Au", "Au", "Au", "Au", "Au", "Au", "Au", "Au", "Au", "Au", "Au", "Au", "Au", "Au", "Au", "Au", "Au", "Au", "Au", "Au", "Au", "Au", "Au", "Au", "Au", "Au", "Au", "Au", "Au", "Au", "Au", "Au", "Au", "Au", "Au", "Au"], "positions_A": [[-17.213, 5.732, 21.768], [-17.197, 7.607, 20.24], [-17.207, 7.596, 23.479], [-18.827, 8.528, 21.789], [-18.851, 10.381, 20.246], [-18.827, 10.397, 23.485], [-13.988, 5.748, 21.782], [-13.965, 7.633, 20.252], [-13.988, 7.607, 23.494], [-15.594, 8.547, 21.788], [-15.602, 10.412, 20.25], [-15.611, 10.412, 23.488], [-17.224, 11.339, 21.777], [-17.215, 13.206, 20.229], [-17.219, 13.205, 23.475], [-10.754, 5.735, 21.807], [-10.745, 7.604, 20.264], [-10.744, 7.601, 23.502], [-12.362, 8.542, 21.808], [-12.363, 10.409, 20.276], [-12.374, 10.408, 23.508], [-13.989, 11.347, 21.803], [-13.985, 13.218, 20.255], [-13.998, 13.213, 23.498], [-7.521, 5.722, 21.793], [-7.514, 7.576, 20.241], [-7.502, 7.594, 23.483], [-9.127, 8.524, 21.794], [-9.127, 10.386, 20.264], [-9.12, 10.392, 23.496], [-10.748, 11.329, 21.815], [-10.764, 13.184, 20.268], [-10.748, 13.2, 23.506], [-9.529, 3.527, 17.536], [-6.71, 4.274, 17.558], [-3.864, 4.883, 17.508], [-1.026, 5.544, 17.504], [-9.096, 0.711, 17.534], [-6.276, 1.45, 17.524], [-3.434, 2.057, 17.548], [-0.597, 2.725, 17.571], [-8.466, -2.072, 17.51], [-5.652, -1.327, 17.582], [-2.795, -0.72, 17.642], [0.045, -0.053, 17.542], [-11.248, 4.55, 15.466], [-8.419, 5.25, 15.466], [-5.59, 5.95, 15.466], [-2.762, 6.65, 15.466], [-10.709, 1.75, 15.466], [-7.88, 2.45, 15.466], [-5.052, 3.15, 15.466], [-2.223, 3.85, 15.466], [-10.17, -1.05, 15.466], [-7.342, -0.35, 15.466], [-4.513, 0.35, 15.466], [-1.684, 1.05, 15.466], [0.0, 0.0, 13.345], [-8.487, -2.1, 13.345], [-5.658, -1.4, 13.345], [-2.829, -0.7, 13.345], [-1.078, 5.6, 13.345], [-9.564, 3.5, 13.345], [-6.735, 4.2, 13.345], [-3.906, 4.9, 13.345], [-0.539, 2.8, 13.345], [-9.025, 0.7, 13.345], [-6.197, 1.4, 13.345], [-3.368, 2.1, 13.345], [-1.684, 1.05, 11.223], [-10.17, -1.05, 11.223], [-7.342, -0.35, 11.223], [-4.513, 0.35, 11.223], [-2.762, 6.65, 11.223], [-11.248, 4.55, 11.223], [-8.419, 5.25, 11.223], [-5.59, 5.95, 11.223], [-2.223, 3.85, 11.223], [-10.709, 1.75, 11.223], [-7.88, 2.45, 11.223], [-5.052, 3.15, 11.223], [-3.368, 2.1, 9.096], [-0.539, 2.8, 9.096], [-9.025, 0.7, 9.096], [-6.197, 1.4, 9.096], [-2.829, -0.7, 9.096], [0.0, 0.0, 9.096], [-8.487, -2.1, 9.096], [-5.658, -1.4, 9.096], [-3.906, 4.9, 9.096], [-1.078, 5.6, 9.096], [-9.564, 3.5, 9.096], [-6.735, 4.2, 9.096], [-5.052, 3.15, 7.0], [-2.223, 3.85, 7.0], [-10.709, 1.75, 7.0], [-7.88, 2.45, 7.0], [-4.513, 0.35, 7.0], [-1.684, 1.05, 7.0], [-10.17, -1.05, 7.0], [-7.342, -0.35, 7.0], [-5.59, 5.95, 7.0], [-2.762, 6.65, 7.0], [-11.248, 4.55, 7.0], [-8.419, 5.25, 7.0]]}, "structure_after_dft": {"cell_A": [[-1.616, 8.4, 0.0], [-11.315, -2.8, 0.0], [0.0, 0.0, 30.508]], "symbols": ["W", "S", "Se", "W", "S", "Se", "W", "S", "Se", "W", "S", "Se", "W", "S", "Se", "W", "S", "Se", "W", "S", "Se", "W", "S", "Se", "W", "S", "Se", "W", "S", "Se", "W", "S", "Se", "Au", "Au", "Au", "Au", "Au", "Au", "Au", "Au", "Au", "Au", "Au", "Au", "Au", "Au", "Au", "Au", "Au", "Au", "Au", "Au", "Au", "Au", "Au", "Au", "Au", "Au", "Au", "Au", "Au", "Au", "Au", "Au", "Au", "Au", "Au", "Au", "Au", "Au", "Au", "Au", "Au", "Au", "Au", "Au", "Au", "Au", "Au", "Au", "Au", "Au", "Au", "Au", "Au", "Au", "Au", "Au", "Au", "Au", "Au", "Au", "Au", "Au", "Au", "Au", "Au", "Au", "Au", "Au", "Au", "Au", "Au", "Au"], "positions_A": [[-17.214, 5.736, 21.725], [-17.201, 7.607, 20.196], [-17.208, 7.6, 23.433], [-18.828, 8.531, 21.737], [-18.849, 10.389, 20.2], [-18.83, 10.399, 23.437], [-13.985, 5.747, 21.733], [-13.969, 7.628, 20.204], [-13.984, 7.607, 23.442], [-15.594, 8.544, 21.737], [-15.604, 10.409, 20.204], [-15.606, 10.411, 23.436], [-17.222, 11.337, 21.73], [-17.218, 13.208, 20.189], [-17.218, 13.205, 23.427], [-10.751, 5.738, 21.749], [-10.745, 7.605, 20.213], [-10.743, 7.604, 23.449], [-12.361, 8.542, 21.751], [-12.36, 10.406, 20.22], [-12.37, 10.409, 23.451], [-13.985, 11.343, 21.743], [-13.985, 13.219, 20.207], [-13.993, 13.21, 23.442], [-7.52, 5.728, 21.742], [-7.516, 7.585, 20.197], [-7.507, 7.6, 23.436], [-9.128, 8.53, 21.741], [-9.127, 10.392, 20.21], [-9.122, 10.397, 23.445], [-10.746, 11.331, 21.753], [-10.758, 13.192, 20.217], [-10.75, 13.201, 23.45], [-9.551, 3.527, 17.461], [-6.718, 4.25, 17.479], [-3.874, 4.879, 17.45], [-1.048, 5.558, 17.437], [-9.062, 0.716, 17.458], [-6.247, 1.436, 17.453], [-3.421, 2.067, 17.48], [-0.578, 2.746, 17.489], [-8.47, -2.071, 17.448], [-5.661, -1.346, 17.504], [-2.805, -0.717, 17.518], [0.042, -0.039, 17.472], [-11.248, 4.55, 15.41], [-8.419, 5.25, 15.41], [-5.59, 5.95, 15.41], [-2.762, 6.65, 15.41], [-10.709, 1.75, 15.41], [-7.88, 2.45, 15.41], [-5.052, 3.15, 15.41], [-2.223, 3.85, 15.41], [-10.17, -1.05, 15.41], [-7.342, -0.35, 15.41], [-4.513, 0.35, 15.41], [-1.684, 1.05, 15.41], [0.0, 0.0, 13.338], [-8.487, -2.1, 13.338], [-5.658, -1.4, 13.338], [-2.829, -0.7, 13.338], [-1.078, 5.6, 13.338], [-9.564, 3.5, 13.338], [-6.735, 4.2, 13.338], [-3.906, 4.9, 13.338], [-0.539, 2.8, 13.338], [-9.025, 0.7, 13.338], [-6.197, 1.4, 13.338], [-3.368, 2.1, 13.338], [-1.684, 1.05, 11.262], [-10.17, -1.05, 11.262], [-7.342, -0.35, 11.262], [-4.513, 0.35, 11.262], [-2.762, 6.65, 11.262], [-11.248, 4.55, 11.262], [-8.419, 5.25, 11.262], [-5.59, 5.95, 11.262], [-2.223, 3.85, 11.262], [-10.709, 1.75, 11.262], [-7.88, 2.45, 11.262], [-5.052, 3.15, 11.262], [-3.368, 2.1, 9.191], [-0.539, 2.8, 9.191], [-9.025, 0.7, 9.191], [-6.197, 1.4, 9.191], [-2.829, -0.7, 9.191], [0.0, 0.0, 9.191], [-8.487, -2.1, 9.191], [-5.658, -1.4, 9.191], [-3.906, 4.9, 9.191], [-1.078, 5.6, 9.191], [-9.564, 3.5, 9.191], [-6.735, 4.2, 9.191], [-5.052, 3.15, 7.137], [-2.223, 3.85, 7.137], [-10.709, 1.75, 7.137], [-7.88, 2.45, 7.137], [-4.513, 0.35, 7.137], [-1.684, 1.05, 7.137], [-10.17, -1.05, 7.137], [-7.342, -0.35, 7.137], [-5.59, 5.95, 7.137], [-2.762, 6.65, 7.137], [-11.248, 4.55, 7.137], [-8.419, 5.25, 7.137]]}}], "notes_on_the_results": {"notes": ["the sheet is polar, so its ionisation energy and affinity are those of the side that faces the contact; on the free sheet's far side the vacuum level differs from that side's by −0.71 eV, in r²SCAN"]}, "run_times": ["starting structure from the learned potential PET-MAD, 2 runs (93 to 105 atoms): 34 to 53 s each on 16 vCPUs (AMD EPYC).", "r²SCAN+rVV10 relaxation in our DFT code (93 atoms): 651 s on 16 vCPUs (AMD EPYC).", "r²SCAN+rVV10 single point in our DFT code, 2 runs (93 to 105 atoms): 175 to 278 s each on 60 vCPUs (AMD EPYC).", "r²SCAN+rVV10 single points on the whole and its two parts in our DFT code (93 atoms): 317 s on 16 vCPUs (Intel Xeon).", "r²SCAN+rVV10 relaxation in our DFT code (105 atoms): 267 s on 60 vCPUs (AMD EPYC).", "r²SCAN+rVV10 single points on the whole and its two parts in our DFT code (105 atoms): 121 s on 60 vCPUs (AMD EPYC)."]}